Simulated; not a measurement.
{"formula": "Cs3NaTc2O8", "space_group": "C2/m", "property": "altermagnetism and spin splitting", "method": {"name": "r²SCAN", "program": "dft", "known_error": "Its classing of a given order agreed with a second analysis for all 137 antiferromagnets in our tests, so it is as sure as the calculated order and structure."}, "notes": ["These values belong to the calculated collinear order, which may well not be the real one, and another order would have others.", "The remaining notes are on the crystal's structure and ground state.", "r²SCAN can choose the wrong magnetic order, or give one to a crystal that really has none."], "caution": "The crystal's structure or ground state is in some doubt; see the notes after the results.", "values": {"is_altermagnet": false, "largest_spin_moment_within_a_sphere_μB": 0.4}, "structure": {"cell": {"a": 10.917, "b": 6.284, "c": 8.249, "beta": 91.29}, "sites": [["Cs", "2a", 0, 0, 0], ["Cs", "4i", 0.3369, 0, 0.6675], ["Na", "2c", 0, 0, 0.5], ["Tc", "4i", 0.332, 0, 0.2334], ["O", "4i", 0.1833, 0, 0.3162], ["O", "4i", 0.3434, 0, 0.0227], ["O", "8j", 0.0961, 0.2646, 0.6912]], "relaxed_in": "r²SCAN", "starting_structure": "a calculated one from the Alexandria database"}, "ground_state": {"method": "r²SCAN", "program": "dft", "energy_above_hull_meV_per_atom": 14, "magnetic_order": "antiferromagnetic"}, "notes_on_the_results": {"notes": ["In the calculated order, spins are opposed in all of the Tc–Tc pairs at 5.25 Å and in all at 5.38 Å. The real crystal's pattern can be another.", "It isn't an altermagnet, since an inversion takes one spin's atoms to the other's, which makes the two spins' bands the same at every k-point. None of the orders that were searched is one.", "The remaining notes are on the crystal's structure and ground state.", "The crystal's relaxation began in space group P-3m1 with 14 atoms in the primitive cell, and didn't keep that symmetry.", "Without a U, the gap in r²SCAN of a compound with moments on an open d shell can be several times too narrow."]}}